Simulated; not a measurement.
{"formula": "Cs2Zn3PuF12", "space_group": "C2/m", "property": "orbital make-up of the electronic states", "method": {"name": "r²SCAN+U (U = 1 eV on Pu), with Löwdin's projections of the states", "program": "dft", "known_error": "We haven't tested it with a U on an f shell, and without a U another choice of orbitals often changes a share by 10 to 60% of itself, and typically moves a centre by 0.1 eV, or by 0.3 for an early metal's d and 0.7 for a metal's p."}, "notes": ["The DFT code projects the states on free atoms' orbitals, made orthogonal by Löwdin's method, and our own script averages over energy, so counts and shares are approximate.", "A shell's centre is the mean energy of the middle 80% of its filled states, over all its element's atoms, and its marks are the means around their 10% and 90% points. Its count includes its share of the bonds, so a formally empty shell has one too.", "What a shell has below the lowest energy that is counted, as in the 2s bands of N, O and F, is left out, so its count can be short.", "In our tests against measurement (in arXiv:1505.05245 and arXiv:2007.11150), r²SCAN put the d states of Zn and Cd 1.6 to 3.2 eV too high.", "Energies are from the valence-band top, and states are counted down to −12 eV, or −17 for Cs 5p and Zn 3d. A shell may have gaps between its marks, so its centre is a mean and needn't be a level. Weight in a distant band can pull a mark far out, and the centre too.", "The U lowers the filled states of the shell that it acts on and raises the empty ones, so these figures depend on its size.", "In reality the 5f states of Pu are much changed by spin–orbit coupling and by correlation, which are left out, so their figures are only a rough guide.", "The shares of the highest filled and the lowest empty state are means over any states that are degenerate with them. Those within 0.3 eV can differ, since a flatter band nearby can outweigh that state.", "The rest of the states lies in shells that aren't named, such as most elements' outer s, or in no orbital, as between the atoms. Most metals' empty p shells aren't projected on, so their neighbours' counts and shares take in part of that weight.", "The empty d shell of Cs isn't projected on, so the other atoms' shares take in part of that weight.", "The d shell of Pu is wide enough to take in part of the neighbours' states, so its weight in the filled states can be too high.", "These states are calculated without spin–orbit coupling, which would split Cs 5p.", "The remaining notes are on the crystal's structure and ground state.", "r²SCAN+U can choose the wrong magnetic order, or give one to a crystal that really has none."], "caution": "The crystal's structure or ground state is in some doubt; see the notes after the results.", "values": {"filled_shells": {"Cs 5p": {"electrons_per_atom": 6.0, "centre_eV": -6.77, "lower_mark_eV": -7.1, "upper_mark_eV": -6.0}, "Zn 3d": {"electrons_per_atom": 9.9, "centre_eV": -3.66, "lower_mark_eV": -5.4, "upper_mark_eV": -1.7}, "Pu 6d": {"electrons_per_atom": 1.1, "centre_eV": -4.98, "lower_mark_eV": -6.2, "upper_mark_eV": -3.6}, "Pu 5f": {"electrons_per_atom": 4.6, "centre_eV": -2.32, "lower_mark_eV": -4.6, "upper_mark_eV": -1.2}, "F 2p": {"electrons_per_atom": 5.7, "centre_eV": -3.68, "lower_mark_eV": -5.5, "upper_mark_eV": -1.9}}, "shares_within_0.3_eV_of_the_valence_band_top_percent": {"F 2p": 58, "Zn 3d": 41, "the rest": 1}, "shares_within_0.3_eV_of_the_conduction_band_bottom_percent": {"Pu 5f": 93, "F 2p": 6, "the rest": 2}, "shares_of_the_highest_filled_state_percent": {"F 2p": 60, "Zn 3d": 40}, "shares_of_the_lowest_empty_state_percent": {"Pu 5f": 93, "F 2p": 5, "the rest": 2}, "other_spins_edge_below_the_valence_band_top_eV": 0.0, "other_spins_edge_above_the_conduction_band_bottom_eV": 0.98, "top_and_bottom_have_opposite_spins": false}, "structure": {"cell": {"a": 12.981, "b": 7.471, "c": 7.662, "beta": 123.69}, "sites": [["Cs", "4i", 0.3902, 0, 0.6977], ["Zn", "2a", 0, 0, 0], ["Zn", "4e", 0.25, 0.25, 0], ["Pu", "2c", 0, 0, 0.5], ["F", "4i", 0.0918, 0, 0.3331], ["F", "4i", 0.3062, 0, 0.0344], ["F", "8j", 0.1037, 0.1947, 0.0048], ["F", "8j", 0.1368, 0.2091, 0.6658]], "relaxed_in": "r²SCAN+U (U = 1 eV on Pu)", "starting_structure": "a calculated one from the Alexandria database"}, "ground_state": {"method": "r²SCAN+U", "program": "dft", "energy_above_hull_meV_per_atom": 36, "magnetic_order": "ferromagnetic", "kind_of_order_is_decided_in_this_method": false}, "notes_on_the_results": {"notes": ["The highest energy at which Cs 5p holds most of the states is −6.41 eV, and the next band begins 0.05 eV above that.", "The remaining notes are on the crystal's structure and ground state.", "The crystal's relaxation began in space group R-3m with 18 atoms in the primitive cell, and didn't keep that symmetry.", "The ground state's moments on plutonium are the spins alone, without the orbital moments that spin–orbit coupling brings. The real moments on plutonium, and their order, may be quite different, or they may vanish.", "The magnetic order is undecided, since the lowest states are too close to rank with confidence. The spins lie 7.5 Å or more apart and hardly couple, so they would be paramagnetic at all but the lowest temperatures.", "The electrons with a U may settle in several states, and this is the lowest that a search found in this cell. An order of f orbitals can distort a crystal far more here than it really does."]}, "run_times": {"this_property": ["r²SCAN+U single point with density of states (18 atoms, 100 k-points, 900-point k-mesh for the density of states, spin-polarised): 1.9 min on 16 vCPUs (Intel Xeon)."]}}